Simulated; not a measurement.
{"formula": "RbLi2BiI6", "space_group": "R-3", "property": "band gap", "method": {"name": "HSE06, without phonons or spin–orbit coupling, but for the values that name the coupling", "program": "dft", "known_error": "In our tests on 56 compounds of Tl, Pb or Bi, HSE06 without spin–orbit coupling missed the measured gap by 0.5 eV on average, and was usually too wide."}, "notes": ["HSE06's band edges were sought on its k-mesh, at points where the ground state's bands lie at or near their edges, and where its own levels pointed to a narrower gap. So a place that symmetry doesn't fix is usually taken from those bands, and is only rough.", "The change that spin–orbit coupling makes to the gap is from HSE06 made self-consistent with it.", "In our tests on 16 gaps under 4 eV, HSE06 with the coupling was 0.2 eV narrower than measured on average, and it can be 1 eV narrower in an ionic crystal.", "Coordinates of k are in the reciprocal axes of the conventional cell."], "values": {"band_gap_eV": 3.68, "gap_type": "indirect", "valence_top_at": "near k = (0.14, 0.1, 0.58)", "conduction_bottom_at": "zone-boundary point k = (0, 0, 1.5)", "least_direct_gap_eV": 3.82, "least_direct_gap_at": "near k = (0.18, 0.04, 0.98)", "band_gap_with_spin_orbit_eV": 2.55, "least_direct_gap_with_spin_orbit_eV": 2.64}, "structure": {"cell": {"a": 7.497, "c": 25.931}, "sites": [["Rb", "3a", 0, 0, 0], ["Li", "6c", 0, 0, 0.1671], ["Bi", "3b", 0, 0, 0.5], ["I", "18f", 0.0077, 0.3439, 0.4336]], "relaxed_in": "r²SCAN+rVV10", "starting_structure": "a calculated one from the Alexandria database"}, "ground_state": {"method": "r²SCAN+rVV10", "program": "dft", "energy_above_hull_meV_per_atom": 29, "band_gap_eV": 3.3, "band_gap_with_spin_orbit_eV": 2.18, "magnetic_order": "none"}, "notes_on_the_results": {"notes": ["At their nearest, the two edges' k-points lie 0.30 Å⁻¹ apart."]}, "run_times": {"this_property": ["HSE06 single point with band energies, 2 runs (10 atoms, 16 k-points): 18 s (bands at 4 k-points) and 26 s (bands at 7 k-points) on 16 vCPUs (Intel Xeon).", "HSE06+SOC single point with band energies (10 atoms, 16 k-points, bands at 4 k-points): 2.3 min on 32 vCPUs (Intel Xeon).", "Together these used 86 vCPU-minutes."]}}